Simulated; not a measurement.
{"formula": "Mo2Co3Ir3", "space_group": "Amm2", "property": "Mössbauer parameters", "of": {"nucleus": "193Ir"}, "method": {"name": "r²SCAN", "program": "dft", "known_error": "These runs use the DFT code's usual PAW data, as the ground state did."}, "notes": ["The hyperfine field rests on the calculated magnetic order, leaves out its orbital and dipolar parts, which can be as large, and isn't given as a value. It has hardly been tested at this nucleus, and may be several times off.", "Spin–orbit coupling is left out, which can move the gradients at and beside Ir. In our tests it moved some heavy elements' by next to nothing, and Bi's in Bi₂Se₃ by over half.", "The gradients are those of the magnetic state, whose order, uneven filling of the orbitals or slight distortion can give a site a gradient or an asymmetry that the structure's symmetry forbids.", "Where the asymmetry is near 1, the signs and Vzz's axis say little.", "The remaining notes are on the crystal's structure and ground state.", "r²SCAN puts the magnetic metals Cr, Fe and Co too low in energy beside many of their compounds, so one that has been made can seem unstable, most of all where that element is among its competing phases.", "r²SCAN can give a metal moments that are too large, or that the real one lacks, and can choose the wrong order."], "values": {"sites": {"Ir1": {"isomer_shift_mm_per_s": 1.17, "quadrupole_splitting_mm_per_s": -1.51, "Vzz_1e21_V_per_m2": -9.64, "asymmetry": 0.33, "Vzz_axis": "along a", "contact_hyperfine_field_T": null}, "Ir2": {"isomer_shift_mm_per_s": 1.22, "quadrupole_splitting_mm_per_s": 1.15, "Vzz_1e21_V_per_m2": 6.52, "asymmetry": 0.97, "contact_hyperfine_field_T": null}}, "mean_isomer_shift_mm_per_s": 1.2}, "structure": {"cell": {"a": 4.289, "b": 5.391, "c": 9.15}, "sites": [["Mo", "2a", 0, 0, 0], ["Mo", "2b", 0.5, 0, 0.3319], ["Co", "2a", 0, 0, 0.4942], ["Co", "4e", 0.5, 0.2436, 0.576], ["Ir", "2b", 0.5, 0, 0.8295], ["Ir", "4d", 0, 0.247, 0.7398]], "relaxed_in": "r²SCAN", "starting_structure": "a calculated one from the Open Quantum Materials Database"}, "ground_state": {"method": "r²SCAN", "program": "dft", "energy_above_hull_meV_per_atom": 81, "magnetic_order": "antiferromagnetic"}, "notes_on_the_results": {"notes": ["The parameters are for atoms at rest. Velocities are for the γ ray of 73 keV. The splitting has the sign of eQVzz, for the ground level's tabulated quadrupole moment Q of +751 mb (Stone, IAEA, INDC(NDS)-0833, 2021). A site's number counts its element's sites in the structure's order.", "At Ir1 the calculation gives a contact hyperfine field of size 18.8 T.", "At Ir2 the asymmetry is so near 1 that the quadrupole splitting and Vzz have no sign.", "At Ir2 the calculation gives a contact hyperfine field of size 11.2 T.", "By Löwdin's projections in the DFT code, Ir1's d orbitals hold 7.89 electrons, and dxy + dx²−y² − (dxz + dyz)/2 − dz² is +0.06, with z along the axis of Vzz; Ir2's d orbitals hold 7.89 electrons, and dxy + dx²−y² − (dxz + dyz)/2 − dz² is 0.00, with z along the axis of Vzz. These counts move charge from anions to cations, so they compare only between sites with like neighbours, and to about 0.03 electron. A positive imbalance makes Vzz more positive, but uneven p orbitals, which aren't counted, often outweigh it.", "The isomer shift is against Ir metal, from the density at the nucleus by a straight line that is fitted to the measured shifts of 7 sites. So few sites make the known error itself unsure, and five of them are complex ions, which we calculated in salts of our own choice."]}, "run_times": {"this_property": ["r²SCAN single point with electric field gradients (16 atoms, 880 k-points, spin-polarised): 1.9 min on 16 vCPUs (Intel Xeon).", "r²SCAN single point with electric field gradients on a coarser k-mesh as a check (16 atoms, 432 k-points, spin-polarised): 2.2 min on 16 vCPUs (Intel Xeon).", "r²SCAN single point (16 atoms, 432 k-points, spin-polarised): 3.7 min on 16 vCPUs (Intel Xeon).", "Together these used 2.1 vCPU-hours."]}}